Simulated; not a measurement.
{"series": "A metal's adatom takes a ligand from the terrace and desorbs (the metal and its face: W on W(110); the element that it takes: Cl; the atoms of that element that it already has: 0; the atoms of that element on the cell's terrace: 4)", "what_changes": "its other ligands, which are O atoms", "about": "These values are gathered from the members' own records, and the series may have further members that aren't given here. A pair of members is compared in the methods that have both. The methods disagree on it if two put it in opposite orders, each by more than any stated margin, and it's otherwise too close to tell if one is within that margin. Signs are counted likewise. A percentage is null where the mean size is within the margin. Agreement between methods doesn't show that they're right.", "quantities": [{"quantity": "the barrier to the ligand's uptake, from the lowest earlier minimum, in eV", "methods_and_checks": ["Plane-wave PAW DFT on slabs in the DFT code, with no zero-point terms. A learned potential proposed the structures, r²SCAN+rVV10 converged them, and any other method is a single point on those. This sort of step hasn't been checked against measurements. In a related check of 14 measured bonds of H, O, Cl and I atoms to metals, r²SCAN+rVV10 overbound by a mean 12% (28% in the four with a halogen), where RPBE erred by 5%. RPBE has no dispersion term, so can put a state that dispersion binds, as it does a large adsorbed molecule, far too high. The methods' agreement is therefore also counted without it. Each member's path starts from just one arrangement. So a difference of several tenths of an eV, or as much as a barrier itself, may only reflect the side from which the ligand comes, or a missed path."], "members": [{"member": "1", "note": "Its own record lists a doubt. It counts from a form of the surface 0.19 eV below the prepared one. The barrier's saddle is that of the approach across the terrace, with the new bond's atoms still 4.1 Å apart. The new bond forms over another saddle than the barrier's, which r²SCAN+rVV10 puts at +0.13 eV from the surface before the step.", "r²SCAN+rVV10": 0.16, "rev-vdW-DF2": 0.11, "RPBE": 0.05}, {"member": "2", "note": "Its own record lists a doubt. The barrier counts from before a move of 2.3 Å to the path's start, whose own saddle wasn't located. ", "r²SCAN+rVV10": 0.96, "rev-vdW-DF2": 0.89, "RPBE": 0.97}], "agreement": {"margin": 0.03, "all methods but RPBE": {"on_each_member's_sign": {"agree": 2, "disagree": 0}, "on_each_pair's_order": {"agree": 1, "disagree": 0}}, "all methods": {"on_each_member's_sign": {"agree": 2, "disagree": 0}, "on_each_pair's_order": {"agree": 1, "disagree": 0}}, "rev-vdW-DF2 against r²SCAN+rVV10": {"on_each_member's_sign": {"agree": 2, "disagree": 0}, "on_each_pair's_order": {"agree": 1, "disagree": 0}, "mean_difference": -0.06, "mean_absolute_difference_as_percent_of_the_mean_size": 10.7, "mean_absolute_difference_in_changes_between_members_as_percent_of_their_mean_size": 2.5}, "RPBE against r²SCAN+rVV10": {"on_each_member's_sign": {"agree": 2, "disagree": 0}, "on_each_pair's_order": {"agree": 1, "disagree": 0}, "mean_difference": -0.05, "mean_absolute_difference_as_percent_of_the_mean_size": 10.7, "mean_absolute_difference_in_changes_between_members_as_percent_of_their_mean_size": 15.0}}}, {"quantity": "the reaction energy of the ligand's uptake, to the lowest adsorbed product found, in eV", "methods_and_checks": ["Plane-wave PAW DFT on slabs in the DFT code, with no zero-point terms. A learned potential proposed the structures, r²SCAN+rVV10 converged them, and any other method is a single point on those. This sort of step hasn't been checked against measurements. In a related check of 14 measured bonds of H, O, Cl and I atoms to metals, r²SCAN+rVV10 overbound by a mean 12% (28% in the four with a halogen), where RPBE erred by 5%. RPBE has no dispersion term, so can put a state that dispersion binds, as it does a large adsorbed molecule, far too high. The methods' agreement is therefore also counted without it."], "members": [{"member": "1", "note": "Its own record lists a doubt. It counts from a form of the surface 0.19 eV below the prepared one.", "r²SCAN+rVV10": -0.66, "rev-vdW-DF2": -0.62, "RPBE": -0.81}, {"member": "2", "note": "Its own record lists a doubt.", "r²SCAN+rVV10": 0.42, "rev-vdW-DF2": 0.39, "RPBE": 0.06}], "agreement": {"margin": 0.03, "all methods but RPBE": {"on_each_member's_sign": {"agree": 2, "disagree": 0}, "on_each_pair's_order": {"agree": 1, "disagree": 0}}, "all methods": {"on_each_member's_sign": {"agree": 2, "disagree": 0}, "on_each_pair's_order": {"agree": 1, "disagree": 0}}, "rev-vdW-DF2 against r²SCAN+rVV10": {"on_each_member's_sign": {"agree": 2, "disagree": 0}, "on_each_pair's_order": {"agree": 1, "disagree": 0}, "mean_difference": 0.005, "mean_absolute_difference_as_percent_of_the_mean_size": 6.5, "mean_absolute_difference_in_changes_between_members_as_percent_of_their_mean_size": 6.5}, "RPBE against r²SCAN+rVV10": {"on_each_member's_sign": {"agree": 2, "disagree": 0}, "on_each_pair's_order": {"agree": 1, "disagree": 0}, "mean_difference": -0.255, "mean_absolute_difference_as_percent_of_the_mean_size": 47.2, "mean_absolute_difference_in_changes_between_members_as_percent_of_their_mean_size": 19.4}}}, {"quantity": "the desorption energy of the lowest adsorbed product found, in eV", "methods_and_checks": ["Plane-wave PAW DFT on slabs in the DFT code, with no zero-point terms. A learned potential proposed the structures, r²SCAN+rVV10 converged them, and any other method is a single point on those. This sort of step hasn't been checked against measurements. In a related check of 14 measured bonds of H, O, Cl and I atoms to metals, r²SCAN+rVV10 overbound by a mean 12% (28% in the four with a halogen), where RPBE erred by 5%. RPBE has no dispersion term, so can put a state that dispersion binds, as it does a large adsorbed molecule, far too high. The methods' agreement is therefore also counted without it."], "members": [{"member": "1", "note": "Its own record lists a doubt.", "r²SCAN+rVV10": 6.74, "rev-vdW-DF2": 6.64, "RPBE": 5.23}, {"member": "2", "note": "Its own record lists a doubt.", "r²SCAN+rVV10": 5.78, "rev-vdW-DF2": 5.38, "RPBE": 4.02}], "agreement": {"margin": 0.03, "all methods but RPBE": {"on_each_member's_sign": {"agree": 2, "disagree": 0}, "on_each_pair's_order": {"agree": 1, "disagree": 0}}, "all methods": {"on_each_member's_sign": {"agree": 2, "disagree": 0}, "on_each_pair's_order": {"agree": 1, "disagree": 0}}, "rev-vdW-DF2 against r²SCAN+rVV10": {"on_each_member's_sign": {"agree": 2, "disagree": 0}, "on_each_pair's_order": {"agree": 1, "disagree": 0}, "mean_difference": -0.25, "mean_absolute_difference_as_percent_of_the_mean_size": 4.0, "mean_absolute_difference_in_changes_between_members_as_percent_of_their_mean_size": 31.2}, "RPBE against r²SCAN+rVV10": {"on_each_member's_sign": {"agree": 2, "disagree": 0}, "on_each_pair's_order": {"agree": 1, "disagree": 0}, "mean_difference": -1.64, "mean_absolute_difference_as_percent_of_the_mean_size": 26.1, "mean_absolute_difference_in_changes_between_members_as_percent_of_their_mean_size": 26.0}}}, {"quantity": "the reaction energy, to the product in the gas, in eV", "methods_and_checks": ["Plane-wave PAW DFT on slabs in the DFT code, with no zero-point terms. A learned potential proposed the structures, r²SCAN+rVV10 converged them, and any other method is a single point on those. This sort of step hasn't been checked against measurements. In a related check of 14 measured bonds of H, O, Cl and I atoms to metals, r²SCAN+rVV10 overbound by a mean 12% (28% in the four with a halogen), where RPBE erred by 5%. RPBE has no dispersion term, so can put a state that dispersion binds, as it does a large adsorbed molecule, far too high. The methods' agreement is therefore also counted without it."], "members": [{"member": "1", "note": "Its own record lists a doubt. It counts from a form of the surface 0.19 eV below the prepared one.", "r²SCAN+rVV10": 6.08, "rev-vdW-DF2": 6.02, "RPBE": 4.42}, {"member": "2", "note": "Its own record lists a doubt.", "r²SCAN+rVV10": 6.2, "rev-vdW-DF2": 5.77, "RPBE": 4.08}], "agreement": {"margin": 0.03, "all methods but RPBE": {"on_each_member's_sign": {"agree": 2, "disagree": 0}, "on_each_pair's_order": {"agree": 0, "disagree": 1}}, "all methods": {"on_each_member's_sign": {"agree": 2, "disagree": 0}, "on_each_pair's_order": {"agree": 0, "disagree": 1}}, "rev-vdW-DF2 against r²SCAN+rVV10": {"on_each_member's_sign": {"agree": 2, "disagree": 0}, "on_each_pair's_order": {"agree": 0, "disagree": 1}, "mean_difference": -0.245, "mean_absolute_difference_as_percent_of_the_mean_size": 4.0, "mean_absolute_difference_in_changes_between_members_as_percent_of_their_mean_size": 308.3}, "RPBE against r²SCAN+rVV10": {"on_each_member's_sign": {"agree": 2, "disagree": 0}, "on_each_pair's_order": {"agree": 0, "disagree": 1}, "mean_difference": -1.89, "mean_absolute_difference_as_percent_of_the_mean_size": 30.8, "mean_absolute_difference_in_changes_between_members_as_percent_of_their_mean_size": 383.3}}}]}